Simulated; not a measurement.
{"formula": "C20H12ClNO4S", "space_group": "P-1", "property": "Bader charges", "method": {"name": "r²SCAN+rVV10, with Bader's analysis of the density", "program": "our DFT code", "known_error": "In our tests on over 100 crystals, our DFT code's and VASP's mean charges of an element differed by 0.01 e in the median, and by about 0.3 e at most, in perchlorates, where our DFT code's match a calculation with all the electrons."}, "notes": ["Sites are numbered by element in the order of the structure's list, and are given only where an element's atoms differ by 0.05 e or more.", "A Bader charge is not an oxidation state: in a salt it's usually smaller, and in an alloy it also counts how the atoms share the space.", "Our own script averages the atoms' charges, and gives any maximum of the density on a bond between two like atoms of a non-metal or metalloid to those atoms.", "The remaining notes are on the crystal's structure and ground state.", "In a crystal of molecules, the gap in r²SCAN+rVV10 was typically 35 to 45% narrower than by G₀W₀ in our tests."], "values": {"mean_charges_e": {"C": 0.25, "H": 0.09, "O": -1.2, "N": -1.3, "S": 0.29, "Cl": -0.27}, "charges_of_unlike_sites_e": {"C1": 0.44, "C2": -0.01, "C3": 0.55, "C4": -0.03, "C5": -0.01, "C6": 0.01, "C7": -0.02, "C8": 0.04, "C9": 1.0, "C10": 0.02, "C11": 0.02, "C12": 0.01, "C13": -0.19, "C14": 0.0, "C15": 1.5, "C16": -0.02, "C17": 0.33, "C18": -0.04, "C19": 1.37, "C20": 0.0, "H1": 0.08, "H2": 0.13, "H3": 0.08, "H4": 0.13, "H5": 0.1, "H6": 0.1, "H7": 0.1, "H8": 0.07, "H9": 0.08, "H10": 0.08, "H11": 0.11, "H12": 0.08}, "mean_basin_volumes_Å3": {"C": 9.5, "H": 6.2, "O": 16.8, "N": 11.3, "S": 23.8, "Cl": 29.7}}, "structure": {"cell": {"a": 8.534, "b": 10.161, "c": 10.316, "alpha": 112.88, "beta": 99.39, "gamma": 93.08}, "sites": [["C", "2i", 0.0096, 0.2602, 0.461], ["C", "2i", 0.0198, 0.8431, 0.8328], ["C", "2i", 0.0497, 0.7543, 0.3325], ["C", "2i", 0.0774, 0.2864, 0.2569], ["C", "2i", 0.0878, 0.8695, 0.6255], ["C", "2i", 0.0931, 0.3393, 0.4046], ["C", "2i", 0.101, 0.9206, 0.7748], ["C", "2i", 0.1501, 0.8811, 0.4048], ["C", "2i", 0.1738, 0.9484, 0.5609], ["C", "2i", 0.2216, 0.9395, 0.3183], ["C", "2i", 0.2787, 0.4864, 0.016], ["C", "2i", 0.3156, 0.3581, 0.9197], ["C", "2i", 0.3319, 0.0536, 0.35], ["C", "2i", 0.3353, 0.5346, 0.1629], ["C", "2i", 0.3791, 0.0778, 0.2279], ["C", "2i", 0.4099, 0.2758, 0.9729], ["C", "2i", 0.4275, 0.7659, 0.823], ["C", "2i", 0.4306, 0.4518, 0.2137], ["C", "2i", 0.4478, 0.7407, 0.5767], ["C", "2i", 0.4681, 0.3217, 0.1196], ["H", "2i", 0.0331, 0.8821, 0.9483], ["H", "2i", 0.0243, 0.6987, 0.2164], ["H", "2i", 0.1415, 0.3466, 0.2109], ["H", "2i", 0.1679, 0.4393, 0.4754], ["H", "2i", 0.1777, 1.0205, 0.8427], ["H", "2i", 0.1811, 0.8795, 0.2029], ["H", "2i", 0.2743, 0.3227, 0.8051], ["H", "2i", 0.3069, 0.6357, 0.2366], ["H", "2i", 0.3121, 0.7031, 0.7624], ["H", "2i", 0.439, 0.1754, 0.8979], ["H", "2i", 0.4073, 0.8627, 0.91], ["H", "2i", 0.4746, 0.4888, 0.3284], ["O", "2i", 0.0275, 0.316, 0.6075], ["O", "2i", 0.2586, 0.0647, 0.6343], ["O", "2i", 0.3211, 0.0095, 0.101], ["O", "2i", 0.3417, 0.6398, 0.5155], ["N", "2i", 0.502, 0.1902, 0.2764], ["S", "2i", 0.4421, 0.1817, 0.5132], ["Cl", "2i", 0.1603, 0.5907, 0.951]], "relaxed_in": "r²SCAN+rVV10", "starting_structure": "a measured one from the Crystallography Open Database"}, "ground_state": {"method": "r²SCAN+rVV10", "program": "our DFT code", "energy_above_hull_meV_per_atom": 271, "magnetic_order": "none"}, "notes_on_the_results": {"notes": ["The remaining notes are on the crystal's structure and ground state.", "Its volume ends 5% smaller than in the measured structure from which it began. The calculation leaves out thermal and zero-point expansion."]}, "run_times": {"this_property": ["Our DFT code, r²SCAN+rVV10 single point with Bader charges (78 atoms, 60 k-points): 32 s on 16 vCPUs (AMD EPYC)."]}}